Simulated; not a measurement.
{"formula": "GeTa2O6", "space_group": "Cc", "property": "point defect", "of": {"defect": "interstitial O"}, "method": {"name": "HSE06 supercell at one k-point, with the atoms held where r²SCAN left them after a search in PBEsol, and corrected for its size", "program": "VASP 6.6.1, with our DFT code for the band gap and the permittivities, and pydefect 0.10.1 for the correction"}, "notes": ["Charges from +2 to −2 were calculated, in a supercell of 72 atoms whose images lie 10.4 Å apart. There, at one mean-value k-point, away from Γ, VASP relaxed 16 defect structures with PBEsol, and then, with r²SCAN, the best at each charge that the defect held. A relaxation stops, often at its first step in the second functional, once it is predicted to gain under 4 meV more in the first or 8 meV in the second, and that gain is counted. One that runs out of steps may have up to 50 meV left. The size correction (after Kumagai and Oba) uses a static permittivity of 20 to 45 by axis.", "Only its likeliest places were calculated, so a lower one may have been missed. Only the nearest neighbours are listed, so longer bonds may be left out.", "In such a compound of Ta, HSE06's gap may be too wide as well as too narrow, and the levels' depths err with it.", "The remaining notes are on the crystal's structure and ground state.", "The gap in r²SCAN is typically 20 to 30% too narrow, by our tests."], "values": {"host_band_gap_eV": 3.3, "stable_charges": [2, 0, -2], "transition_levels": [{"charges": "+2/0", "above_valence_band_eV": 1.18, "below_conduction_band_eV": 2.12}, {"charges": "0/-2", "above_valence_band_eV": 2.34, "below_conduction_band_eV": 0.96}]}, "structure": {"cell": {"a": 16.9, "b": 4.856, "c": 5.547, "beta": 90.03}, "sites": [["Ge", "4a", 0, 0.1912, 0], ["Ta", "4a", 0.1637, 0.2474, 0.3718], ["Ta", "4a", 0.3268, 0.2544, 0.0341], ["O", "4a", 0.0618, 0.0775, 0.2991], ["O", "4a", 0.1348, 0.4578, 0.6354], ["O", "4a", 0.2103, 0.0627, 0.0495], ["O", "4a", 0.2738, 0.436, 0.3448], ["O", "4a", 0.3502, 0.044, 0.7607], ["O", "4a", 0.4235, 0.4244, 0.0804]], "relaxed_in": "r²SCAN", "starting_structure": "a guess, made by putting other elements into another crystal's structure, and relaxing or resizing it with learned potentials"}, "ground_state": {"method": "r²SCAN", "program": "our DFT code", "energy_above_hull_meV_per_atom": 18, "magnetic_order": "none"}, "notes_on_the_results": {"notes": ["VASP then ran HSE06 on six of the defect's structures and on the perfect cell, with the atoms held. Those are the states that were stable in r²SCAN or might become so, and the hybrid hasn't tested any other charge. The valence-band top is the perfect cell's highest level, moved by r²SCAN's step from its k-point to the true top, and the gap of 3.3 eV is HSE06's by our DFT code. These values leave out spin–orbit coupling, which narrows the ground state's gap by 0.05 eV.", "As the Fermi level rises through the gap, the defect's charge goes from +2 to 0, then −2. (+2/0) lies 1.18 eV above the valence-band top and 2.12 eV below the conduction-band bottom. It takes more than one electron at once (negative U), and there the charge +1 lies 0.27 eV higher. (0/−2) lies 2.34 eV above the valence-band top and 0.96 eV below the conduction-band bottom. It takes more than one electron at once (negative U), and there the charge −1 lies 0.91 eV higher.", "Counting from the valence-band top, the study from r²SCAN's energies, in the same gap, has (+2/0) at 1.05 eV; (0/−2) at 2.25 eV.", "At a charge of −2, it has 2 Ta at 1.97 to 2.00 Å, 1 Ge at 2.25 Å and 3 O at 2.31 Å, and 2 O atoms have moved 0.7 to 0.8 Å away from it. At a charge of 0, it has 1 Ge at 1.68 Å. At a charge of +2, it has 2 Ge at 1.76 to 1.80 Å, and one Ge atom has moved 1.1 Å off its site."], "on_the_method": {"known_error": "This sort of defect wasn't checked systematically, but donors' levels deeper than 0.1 eV were 0.3 eV from measured ones on average, and anion vacancies' 0.5 eV."}}, "run_times": {"this_property": ["Our DFT code, r²SCAN single point (18 atoms, 36 k-points): 17 s on 4 vCPUs (Intel Xeon).", "Our DFT code, HSE06 single point with band energies (18 atoms, 36 k-points, bands at 3 k-points): 93 s on 16 vCPUs (Intel Xeon).", "Our DFT code, r²SCAN single point with band energies (18 atoms, 100 k-points, bands at 4 k-points): 64 s on 4 vCPUs (Intel Xeon).", "Our DFT code, r²SCAN DFPT Γ-point phonons, permittivity and Born charges with their ground state (18 atoms, 72 k-points, further k-points of its own for the field's response): 71 s on 16 vCPUs (AMD EPYC).", "pydefect, finite-size charge corrections, 30 runs: 2 to 5 s each on 4 vCPUs, summing to 80 s.", "Its runs, timed or not, include those on the perfect crystal, and the semilocal search for the defect's structures."]}}